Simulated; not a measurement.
{"formula": "Y3Pd2Au", "space_group": "P4/mmm", "property": "Mössbauer parameters", "of": {"nucleus": "197Au"}, "method": {"name": "r²SCAN", "program": "dft", "known_error": "Those of linear gold(I) were 11 to 38% too small, and those of square-planar gold(III) up to 1.9 mm/s off, most of all where the measured one is near zero."}, "notes": ["Spin–orbit coupling is left out, which can move the gradients at and beside Au. In our tests it moved some heavy elements' by next to nothing, and Bi's in Bi₂Se₃ by over half.", "The line was fitted to shifts from −1.47 to +2.45 mm/s, so one outside that range may be further off."], "caution": "The crystal's structure or ground state is in some doubt; see the notes after the results.", "values": {"sites": {"Au": {"isomer_shift_mm_per_s": null, "quadrupole_splitting_mm_per_s": 0.05, "Vzz_1e21_V_per_m2": 0.43, "asymmetry": 0, "Vzz_axis": "along c"}}}, "structure": {"cell": {"a": 3.523, "c": 10.623}, "sites": [["Y", "1a", 0, 0, 0], ["Y", "2g", 0, 0, 0.3276], ["Pd", "2h", 0.5, 0.5, 0.1633], ["Au", "1d", 0.5, 0.5, 0.5]], "relaxed_in": "r²SCAN", "starting_structure": "a calculated one from the Alexandria database"}, "ground_state": {"method": "r²SCAN", "program": "dft", "energy_above_hull_meV_per_atom": 43, "magnetic_order": "none"}, "notes_on_the_results": {"notes": ["The parameters are for atoms at rest. Velocities are for the γ ray of 77.3 keV. The splitting has the sign of eQVzz, for the ground level's tabulated quadrupole moment Q of +547 mb (Stone, IAEA, INDC(NDS)-0833, 2021).", "At Au the isomer shift comes out as +6.29 mm/s.", "By Löwdin's projections in the DFT code, Au's d orbitals hold 9.60 electrons, and dxy + dx²−y² − (dxz + dyz)/2 − dz² is +0.01, with z along the axis of Vzz. These counts move charge from anions to cations, so they compare only between sites with like neighbours, and to about 0.03 electron. A positive imbalance makes Vzz more positive, but uneven p orbitals, which aren't counted, often outweigh it.", "The isomer shift is against a source in Pt, from the density at the nucleus by a straight line that is fitted to the measured shifts of 12 sites. It misses those by nearly a fifth of their range, so the shift isn't given as a value.", "The remaining notes are on the crystal's structure and ground state.", "Another structure of this formula, one built by analogy with a form of Dy₃NiPd₂, in space group P2_1/m, lies 43 meV per atom below the crystal."]}, "run_times": {"this_property": ["r²SCAN single point with electric field gradients (6 atoms, 2,890 k-points): 88 s on 4 vCPUs (Intel Xeon).", "r²SCAN single point with electric field gradients on a coarser k-mesh as a check (6 atoms, 1,352 k-points): 28 s on 4 vCPUs (Intel Xeon).", "r²SCAN single point (6 atoms, 726 k-points): 22 s on 4 vCPUs (Intel Xeon).", "Together these used 9.2 vCPU-minutes."]}}